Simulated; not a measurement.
{"formula": "Y5IrTe4", "space_group": "I4/mmm", "property": "band gap", "method": {"name": "HSE06, without phonons or spin–orbit coupling", "program": "dft", "known_error": "In our tests HSE06 closed several narrow gaps, of up to 0.3 eV, and an optical one of 0.75 eV. A zero can also be false where the real crystal has a lower symmetry."}, "notes": ["The calculation keeps the crystal's symmetry, so it could miss a gap that needs orbitals or charges to order, or atoms to pair."], "structure": {"cell": {"a": 4.244, "c": 31.032}, "sites": [["Y", "2a", 0, 0, 0], ["Y", "4e", 0, 0, 0.2101], ["Y", "4e", 0, 0, 0.4175], ["Ir", "2b", 0, 0, 0.5], ["Te", "4e", 0, 0, 0.1048], ["Te", "4e", 0, 0, 0.3094]], "relaxed_in": "r²SCAN+rVV10", "starting_structure": "a calculated one from the Alexandria database"}, "values": {"band_gap_eV": 0.0, "band_gap_with_spin_orbit_eV": null}, "ground_state": {"method": "r²SCAN+rVV10", "program": "dft", "energy_above_hull_meV_per_atom": 94, "band_gap_eV": 0.0, "band_gap_with_spin_orbit_eV": 0.0, "magnetic_order": "none"}, "notes_on_the_results": {"notes": ["HSE06 with spin–orbit coupling wasn't run, since so plain a metal would have no gap with it either."]}, "run_times": {"this_property": ["HSE06 single point with band energies (10 atoms, 49 k-points, bands at 10 k-points): 20 s on 16 vCPUs (AMD EPYC).", "HSE06 single point (10 atoms, 49 k-points): 16 s on 16 vCPUs (AMD EPYC).", "Together these used 9.6 vCPU-minutes."]}}